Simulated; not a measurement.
{"formula": "Sc3CoSn", "space_group": "P6_3/mmc", "property": "relaxed structure and formation energy", "method": {"name": "r²SCAN", "program": "dft", "known_error": "On magnetic metals in our tests, it missed measured formation enthalpies by 0.08 eV per atom and volumes by 2% on average. Its competing phases and elements may have used any of our builds. Put on one zero, their energies agreed within 0.13 meV per atom in nine of ten, but about one magnetic run in fifty ended in another state."}, "notes": ["A learned potential took the relaxation's first steps, and DFT finished it. No distortion of lower symmetry was looked for, except any that an order of spins or orbitals brings, so the crystal may be unstable against one.", "The values with spin–orbit coupling rest on a further run, with no atom moved and the spins started along c. All the others leave it out.", "The hull is built from a list of measured and predicted phases of these elements, in the same method. Most of those were relaxed by a learned potential and then loosely by DFT, which in a few left the potential's cell as it was.", "In our tests the cohesive energies of 22 transition metals missed by 0.4 eV per atom on average, and a compound carries its elements' errors in proportion.", "The states at the Fermi level are averaged over about 0.1 eV.", "The formation energy is relative to hcp Sc (ferromagnetic in r²SCAN, unlike the real metal; the moments lower that metal by about 40 meV per Sc atom), ferromagnetic fcc Co (lower in r²SCAN than its usual form) and grey Sn.", "Our list of phases has no other structure of this formula, so none was compared.", "r²SCAN puts the magnetic metals Cr, Fe and Co too low in energy beside many of their compounds, so one that has been made can seem unstable, most of all where that element is among its competing phases. In our tests, the formation energies of CoSb, Co₂P, Zr₂Co, HfCo₂, FeGe, FeSi and Cr₃Si lay about 0.1 to 0.2 eV per atom above measured ones, but those of Pt's alloys with Cr or Fe (CrPt₃, FePt, FePt₃ and Fe₃Pt) lay about as far below. r²SCAN puts grey tin, the reference for Sn, about 0.1 eV per atom too far below white tin, the metal (against the real difference in Mehl et al., arXiv:2010.07168). So a metal's formation energy can be about 0.1 eV too high for each Sn atom, as our fit to measured intermetallics also finds, with a wide scatter. That changes its energy above the hull only where elemental Sn is a competing phase."], "caution": "Some of these results are doubtful; see the notes after them.", "values": {"formation_energy_eV_per_atom": -0.418, "energy_above_hull_meV_per_atom": 103, "cohesive_energy_eV_per_atom": 4.43, "band_gap_eV": 0.0, "states_at_fermi_level_per_eV_per_atom": 0.27, "unenhanced_sommerfeld_coefficient_mJ_per_K2_per_mol_of_atoms": 0.64, "density_g_per_cm3": 4.97, "volume_Å3_per_atom": 20.89, "magnetic_order": "antiferromagnetic", "kind_of_order_is_decided_in_this_method": true, "net_moment_μB_per_formula_unit": 0.0, "formation_energy_with_spin_orbit_eV_per_atom": -0.418, "band_gap_with_spin_orbit_eV": 0.0, "states_at_fermi_level_with_spin_orbit_per_eV_per_atom": 0.27, "dimensions_of_bonding": 3, "is_polar": false, "nearest_neighbours_Å": {"Sc–Co": 2.44, "Sc–Sn": 3.17}, "neighbours": {"Sc": "2 Co at 2.44 Å (63° apart), 4 Sn (2 at 3.17 and 2 at 3.45 Å) and 6 Sc (4 at 3.28 and 2 at 3.29 Å)", "Co": "6 Sc at 2.44 Å and 2 Co at 2.54 Å", "Sn": "12 Sc (6 at 3.17 and 6 at 3.45 Å) [anticuboctahedron]"}, "lowest_mixture_of_other_formulas": [{"formula": "Sc5Sn3", "space_group": "P6_3/mcm", "share_of_atoms": 0.5, "formation_energy_eV_per_atom": -0.753, "structure_is_from": "the Materials Project"}, {"formula": "ScCo", "space_group": "Pm-3m", "share_of_atoms": 0.275, "formation_energy_eV_per_atom": -0.295, "structure_is_from": "the Materials Project"}, {"formula": "Sc12Co5Sn", "space_group": "Immm", "share_of_atoms": 0.225, "formation_energy_eV_per_atom": -0.285, "structure_is_from": "Alexandria"}], "energy_above_that_mixture_meV_per_atom": 103}, "structure": {"cell": {"a": 6.898, "c": 5.07}, "sites": [["Sc", "6h", 0.8257, 0.6514, 0.25], ["Co", "2a", 0, 0, 0], ["Sn", "2c", "1/3", "2/3", 0.25]], "relaxed_in": "r²SCAN", "before_relaxation": {"source": "a calculated one from the Alexandria database", "space_group": "P6_3/mmc", "cell": {"a": 6.911, "c": 5.084}, "sites": [["Sc", "6h", 0.8239, 0.6478, 0.25], ["Co", "2a", 0, 0, 0], ["Sn", "2c", "1/3", "2/3", 0.25]]}}, "notes_on_the_results": {"notes": ["DFT often gives a metal weak moments that the real one lacks, so this one's may not be real.", "Its electrons could fill whole bands, but these overlap the next by at least 0.97 eV."]}, "run_times": {"relaxation_and_ground_state": ["The learned potential PET-OMat, first guess at the structure, which DFT may not use (10 atoms): 8 s on 4 vCPUs (AMD EPYC).", "r²SCAN single point, 8 runs (10 atoms): from 10 s (252 k-points, light settings) to 36 s (80 k-points, spin-polarised) on 4 vCPUs (Intel Xeon), summing to 2.5 min.", "r²SCAN single point, 5 runs (spin-polarised): from 14 s (10 atoms, 490 k-points) to 43 s (20 atoms, 144 k-points, light settings) on 16 vCPUs, summing to 2.1 min.", "r²SCAN relaxation (10 atoms, 288 k-points, 6 steps): 11 s on 16 vCPUs (AMD EPYC).", "r²SCAN single point with band energies (10 atoms, 490 k-points, bands at 169 k-points, spin-polarised): 28 s on 16 vCPUs (AMD EPYC).", "r²SCAN single point with density of states (10 atoms, 150 k-points, 1,200-point k-mesh for the density of states, spin-polarised): 13 s on 16 vCPUs (AMD EPYC).", "r²SCAN+SOC single point with density of states (10 atoms, 150 k-points, 1,200-point k-mesh for the density of states): 43 s on 16 vCPUs (AMD EPYC).", "Together these used 69 vCPU-minutes."]}}